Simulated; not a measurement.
{"material": "amorphous In₅Se₉₅", "family": "infrared chalcogenide glasses", "design": {"base": "Se", "second": "In", "second_percent": 5, "third": null, "third_percent": 0, "fourth": null, "fourth_percent": 0}, "nominal_atomic_percent": {"In": 5.0, "Se": 95.0}, "method": "One cell of this glass, which learned potentials quenched from the melt and DFT then relaxed. One cell's values scatter about the glass's. The melts were cooled under a load, which was chosen to bring six trial glasses near their measured densities. So fast a quench leaves more disorder than a real glass has, and the composition may really crystallise or unmix. VASP then calculated the cells in r²SCAN+rVV10 at one k-point, without spin. A cell counts as relaxed if no force is over 0.15 eV/Å. A learned potential proposes how the ions follow a strain or a field, and directions in which it slides are pinned. That can leave one cell's modulus a fifth too high. The moduli are Voigt's averages, an upper bound. Neighbours are counted within 0.4 Å of the sum of their covalent radii but not across four-membered rings, and their means are over the atoms. The mean bond length averages each kind of bond's median. The formation energy is from the elements' crystals and molecules, whose runs had their own cutoff and k-meshes, with no correction. The electrons' responses are plain r²SCAN's. The spectrum is of independent electrons on a finer mesh, with the empty bands raised by HSE06's shift. Tauc's line is fitted where α is 100,000 to 400,000 per cm. The index is at 1550 nm, from that spectrum alone. The index leaves out the defects' absorption, below the Tauc gap or under 0.25 eV in r²SCAN. A nearly gapless cell's index can be a fifth from the others'.", "check_against_measurements": {"summary": "Against measurements on chalcogenide films and glasses, this method's mean error, and its root-mean-square error in a change, were: density 3% low and 4% (32 cases, and 1 with no value); Young's modulus 14% low and 20% (32 cases); index 7% high and 11% (18 cases); dielectric constant κ 4% high and 24% (8 cases, and 2 with no value); Tauc gap 22% low and 29% (27 cases). Over amorphous materials of all sorts, they were 1% high and 2% for 50 bond lengths, and 1% high and 13% for 53 coordination numbers. Between like materials the Tauc gap did no better than predicting no change. There were too few cases to judge dielectric constant κ. No formation energy or thermal conductivity was compared.", "properties": {"density": {"bar": "met", "least_change_taken_as_resolved": "10%"}, "Young's modulus": {"bar": "missed, with an error in a change of 20%, against a bar of 13% and 44% for predicting no change", "least_change_taken_as_resolved": "22%"}, "refractive index": {"bar": "missed, with an error in a change of 11%, against a bar of 3.5% and 22% for predicting no change", "least_change_taken_as_resolved": "13%"}, "mean bond length": {"bar": "missed, with an error in a change of 2.7% among films, against a bar of 2% and 22% for predicting no change", "least_change_taken_as_resolved": "4%"}, "mean coordination number": {"bar": "missed, with an error in a change of 13% (15% among films), against a bar of 10% and 69% for predicting no change", "least_change_taken_as_resolved": "17%"}}, "failed": {"Tauc gap, between like materials": "an error in a change of 29%, against a bar of 9% and 24% for predicting no change"}}, "atoms_in_the_cell": {"In": 4, "Se": 93}, "density_g_per_cm3": 4.29, "youngs_modulus_gpa": 11.651, "mean_coordination": 2.144, "mean_bond_length_angstrom": 2.405, "formation_energy_ev_per_atom": 0.036, "refractive_index": 2.69, "tauc_gap_ev": 1.464, "bulk_modulus_gpa": 9.409, "shear_modulus_gpa": 4.503, "hse06_gap_between_levels_at_gamma_ev": 0.276, "failures": ["It gave no response to a field. Its gap in r²SCAN is under 0.25 eV, which is too narrow for a finite field."], "structure_from_the_learned_potential": {"cubic_cell_side_angstrom": 14.474, "positions_angstrom": {"In": [[5.193, 11.724, 9.271], [4.034, 8.532, 10.837], [8.174, 6.16, 13.247], [5.345, 8.195, 7.243]], "Se": [[11.455, 8.927, 8.67], [12.404, 8.285, 3.329], [11.347, 12.081, 7.009], [2.09, 11.895, 4.769], [6.23, 5.451, 0.354], [4.681, 7.332, 3.292], [10.207, 5.823, 5.193], [3.823, 13.805, 10.089], [8.702, 0.685, 5.143], [2.432, 5.018, 1.214], [0.169, 1.497, 6.347], [14.281, 2.982, 9.312], [3.968, 6.182, 11.995], [8.166, 13.642, 13.368], [9.126, 10.221, 2.421], [1.275, 11.162, 11.478], [4.314, 5.984, 6.4], [12.038, 0.099, 4.317], [13.351, 12.927, 7.847], [13.638, 7.525, 0.116], [7.887, 5.793, 5.529], [5.836, 13.556, 13.239], [9.78, 4.515, 8.615], [10.8, 3.981, 6.563], [7.085, 2.179, 5.895], [14.28, 3.905, 3.514], [7.779, 2.726, 11.955], [2.076, 9.223, 12.457], [13.967, 12.878, 1.435], [14.325, 10.064, 9.881], [5.329, 11.277, 13.582], [2.748, 13.083, 13.43], [8.571, 12.414, 11.285], [0.526, 3.839, 5.68], [5.955, 10.314, 11.511], [2.426, 4.682, 9.323], [13.128, 2.38, 12.876], [11.424, 8.179, 14.039], [8.425, 8.777, 13.426], [6.974, 9.291, 5.565], [11.047, 11.829, 13.734], [11.044, 7.491, 10.461], [4.194, 0.775, 2.184], [11.342, 1.044, 1.291], [8.005, 9.458, 9.293], [11.37, 1.12, 7.889], [3.019, 9.76, 4.703], [9.395, 8.986, 7.477], [1.276, 6.762, 9.484], [2.738, 12.545, 1.263], [5.311, 1.088, 9.708], [11.058, 3.101, 2.601], [1.004, 11.008, 1.432], [7.671, 8.869, 1.188], [14.142, 4.033, 14.163], [4.67, 7.03, 14.09], [7.759, 4.894, 10.996], [13.583, 9.316, 5.155], [2.931, 13.087, 6.635], [1.646, 3.043, 2.289], [3.514, 1.479, 4.356], [7.649, 13.981, 3.386], [2.023, 1.838, 11.951], [3.608, 9.739, 8.489], [10.35, 13.384, 10.262], [0.619, 7.682, 5.85], [11.909, 11.812, 1.444], [5.546, 2.092, 11.896], [6.999, 12.565, 7.6], [9.321, 4.191, 1.61], [6.23, 11.523, 5.651], [6.675, 7.505, 9.456], [11.569, 5.258, 9.966], [4.356, 9.563, 2.69], [14.416, 0.34, 4.375], [10.417, 5.427, 14.37], [10.94, 1.839, 13.633], [12.275, 2.04, 9.947], [0.985, 0.227, 13.282], [14.164, 6.614, 7.775], [0.378, 11.104, 7.876], [7.89, 0.913, 1.563], [4.598, 5.05, 8.539], [4.64, 0.065, 5.87], [14.227, 6.048, 12.898], [1.438, 1.313, 9.718], [5.855, 2.212, 1.432], [9.377, 0.688, 8.954], [12.089, 10.05, 12.677], [2.507, 6.45, 3.071], [10.178, 8.681, 3.911], [7.07, 3.961, 4.326], [11.624, 12.298, 4.671]]}}, "structure_relaxed_by_dft": {"cubic_cell_side_angstrom": 14.456, "positions_angstrom": {"In": [[5.281, 11.672, 9.235], [4.37, 8.429, 10.796], [8.357, 6.064, 13.315], [5.272, 8.12, 7.172]], "Se": [[11.385, 8.868, 8.728], [12.452, 8.444, 3.204], [11.338, 11.927, 7.112], [2.01, 11.963, 4.817], [6.534, 5.33, 0.601], [4.808, 7.461, 3.36], [10.308, 5.879, 5.263], [3.836, 13.69, 10.116], [8.626, 1.236, 5.33], [2.724, 5.006, 1.177], [14.392, 1.495, 6.062], [14.354, 3.066, 9.113], [4.299, 6.115, 12.254], [8.144, 13.586, 13.323], [9.074, 10.224, 2.442], [1.276, 10.87, 11.509], [4.099, 5.864, 6.532], [11.628, 14.271, 4.232], [13.379, 12.808, 7.864], [13.789, 7.475, 0.155], [7.971, 6.052, 5.486], [5.809, 13.502, 13.334], [9.744, 4.423, 8.649], [10.724, 3.954, 6.586], [6.807, 2.602, 5.85], [14.184, 3.738, 3.025], [7.753, 2.516, 12.134], [2.267, 8.913, 12.304], [13.616, 13.108, 1.024], [14.227, 9.937, 9.887], [5.24, 11.222, 13.639], [2.7, 13.031, 13.352], [8.531, 12.421, 11.179], [14.429, 3.876, 5.286], [6.078, 10.402, 11.574], [2.334, 4.97, 9.711], [13.061, 2.443, 12.729], [11.508, 8.109, 14.234], [8.529, 8.688, 13.371], [6.955, 9.253, 5.549], [10.766, 11.607, 13.59], [11.009, 7.42, 10.523], [4.225, 0.588, 2.279], [11.207, 1.208, 1.258], [7.944, 9.309, 9.402], [11.453, 1.001, 7.721], [2.937, 9.837, 4.644], [9.313, 8.951, 7.525], [1.171, 7.023, 9.431], [2.436, 12.582, 1.208], [5.393, 0.953, 9.82], [11.039, 3.14, 2.727], [0.593, 11.19, 1.314], [7.643, 8.982, 1.108], [14.315, 3.97, 13.963], [5.043, 6.996, 14.28], [7.797, 4.678, 11.172], [13.658, 9.263, 5.071], [2.918, 13.079, 6.697], [1.884, 3.063, 2.166], [3.482, 1.401, 4.364], [7.823, 14.26, 3.641], [2.05, 1.836, 11.723], [3.651, 9.719, 8.489], [10.449, 13.329, 10.342], [0.502, 7.413, 5.73], [11.516, 12.192, 1.323], [5.476, 2.019, 11.975], [7.092, 12.511, 7.561], [9.448, 4.515, 1.785], [6.183, 11.481, 5.656], [6.615, 7.324, 9.405], [11.56, 5.203, 9.969], [4.306, 9.635, 2.656], [13.977, 0.285, 4.159], [10.709, 5.455, 14.443], [10.881, 2.079, 13.588], [12.361, 2.03, 9.709], [0.954, 0.227, 13.014], [14.077, 6.492, 7.723], [0.4, 10.964, 7.887], [7.886, 1.045, 1.667], [4.478, 5.017, 8.676], [4.638, 0.069, 5.93], [14.369, 6.071, 12.865], [1.54, 1.378, 9.465], [5.768, 2.18, 1.587], [9.533, 0.628, 8.968], [12.215, 10.007, 12.848], [2.744, 6.355, 3.145], [10.176, 8.633, 3.83], [7.001, 4.326, 4.236], [11.547, 11.988, 4.768]]}}, "run_times": ["melt and quench on a learned NEP in LAMMPS, and an anneal on PET-MAD-S 1.6, 6 runs (97 to 101 atoms): 632 to 754 s each on 4 vCPUs (Intel Xeon).", "r²SCAN+rVV10 relaxation in VASP, 6 runs (97 to 101 atoms): 517 to 2,934 s each on 16 vCPUs (AMD EPYC, Intel Xeon).", "a step, with no result, 4 runs: 78 to 131 s each on 16 vCPUs (AMD EPYC, Intel Xeon).", "r²SCAN+rVV10 elastic constants in VASP, 6 runs (97 to 101 atoms): 697 to 1,843 s each on 16 vCPUs (AMD EPYC, Intel Xeon).", "HSE06 levels in VASP, 4 runs (97 to 101 atoms): 195 to 1,362 s each on 16 vCPUs (AMD EPYC, Intel Xeon).", "r²SCAN optical spectrum in VASP, 4 runs (97 to 101 atoms): 491 to 1,250 s each on 16 vCPUs (AMD EPYC, Intel Xeon)."]}